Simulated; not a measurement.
{"material": "amorphous Co₇₂Ta₁₁Fe₁₀Zr₇", "nominal_atomic_percent": {"Co": 72.0, "Fe": 10.0, "Ta": 11.0, "Zr": 7.0}, "how_its_cells_were_made": "The learned potential PET-OMat-S 1.0 cooled 4 melts of about 100 atoms (starting temperature 1900 to 2000 K) at 15 to 16 K/ps, with its pressure corrected to DFT's, to 45% of their starting temperature, and then to 300 K in a few ps. VASP, in r²SCAN at one k-point, with collinear spin from a ferromagnetic start, then relaxed each glass's atoms and volume at 0 K. So fast a quench leaves more disorder than a real glass has, and the composition may really crystallise or unmix.", "cell": "Number 4 of 4. One cell's values scatter about the glass's.", "atoms_in_the_cell": {"Co": 73, "Fe": 10, "Ta": 11, "Zr": 7}, "structure": {"method": "A learned potential's quench, relaxed in r²SCAN by VASP.", "cubic_cell_side_angstrom": 10.81, "positions_angstrom": {"Co": [[0.14, 8.18, 0.16], [6.5, 6.05, 0.72], [1.43, 3.3, 9.56], [2.74, 5.19, 9.78], [9.67, 5.6, 4.12], [1.64, 8.41, 2.51], [7.11, 6.93, 9.44], [8.43, 2.88, 2.55], [7.01, 10.57, 10.25], [1.6, 1.8, 2.53], [9.46, 0.08, 10.37], [5.13, 5.01, 9.38], [7.31, 0.77, 5.85], [7.54, 2.74, 6.9], [7.95, 0.2, 8.07], [6.92, 2.74, 4.54], [1.86, 1.03, 8.48], [0.87, 5.66, 2.44], [5.97, 9.82, 6.32], [5.59, 0.45, 4.29], [6.3, 7.62, 5.37], [10.52, 1.53, 9.0], [4.75, 9.92, 0.04], [0.81, 5.44, 8.08], [3.94, 3.12, 10.32], [0.59, 7.32, 4.35], [5.88, 2.8, 8.75], [7.94, 0.72, 3.52], [8.72, 8.81, 9.65], [4.79, 8.73, 4.08], [6.02, 9.04, 8.74], [9.34, 6.25, 8.77], [4.48, 7.93, 1.74], [7.25, 9.43, 4.24], [1.07, 3.2, 7.28], [1.77, 7.14, 6.58], [0.91, 9.95, 9.63], [7.88, 1.26, 1.0], [5.38, 1.35, 0.27], [3.87, 2.6, 1.87], [6.09, 10.29, 2.04], [2.31, 6.69, 0.87], [5.54, 6.41, 3.27], [2.4, 3.94, 3.38], [10.07, 6.62, 6.42], [10.14, 1.29, 3.46], [9.9, 3.77, 8.88], [1.04, 2.5, 4.89], [3.79, 10.53, 5.57], [8.41, 4.6, 10.67], [1.85, 9.77, 7.21], [3.1, 3.87, 5.81], [2.52, 8.68, 4.89], [9.55, 4.46, 6.72], [2.07, 7.47, 9.16], [5.05, 2.11, 6.05], [7.68, 7.01, 2.76], [8.91, 7.81, 4.58], [10.19, 9.51, 3.61], [3.4, 1.85, 4.2], [6.53, 8.39, 0.42], [3.51, 3.23, 8.08], [9.21, 10.41, 5.51], [9.23, 3.29, 4.75], [5.82, 6.65, 7.5], [0.01, 3.61, 3.03], [6.36, 3.5, 0.29], [6.88, 4.52, 2.5], [3.24, 9.67, 9.13], [5.32, 4.32, 6.86], [4.39, 6.2, 5.56], [3.38, 5.73, 7.64], [8.77, 7.0, 0.37]], "Fe": [[6.0, 1.95, 2.48], [1.93, 3.85, 1.03], [9.18, 5.14, 1.93], [2.61, 1.53, 6.44], [0.05, 8.83, 5.97], [2.52, 8.99, 0.41], [0.01, 8.01, 8.36], [8.04, 2.17, 9.51], [10.17, 7.44, 2.31], [10.27, 10.29, 7.8]], "Ta": [[4.47, 7.35, 9.98], [0.22, 5.62, 10.57], [2.63, 1.09, 10.79], [4.83, 4.02, 4.02], [1.25, 0.05, 4.65], [0.93, 4.98, 5.33], [2.99, 6.5, 3.57], [9.94, 1.75, 6.52], [4.0, 8.36, 7.08], [7.44, 4.75, 8.33], [4.26, 5.1, 1.24]], "Zr": [[7.38, 5.36, 5.25], [8.46, 9.47, 1.69], [0.48, 10.53, 1.52], [3.56, 10.56, 2.54], [8.16, 8.31, 7.12], [4.8, 0.59, 8.29], [10.3, 2.6, 0.62]]}}, "density": {"method": "The volume that VASP's r²SCAN gave after the learned potential's quench.", "known_error": "Against 31 measured amorphous metals it was 3% high on average, and its root-mean-square error in a change was 9%.", "g_per_cm3": 9.85}}